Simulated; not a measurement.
{"formula": "NiAuZn", "space_group": "I4mm", "property": "electric field gradients and quadrupole couplings", "method": {"name": "r²SCAN", "program": "our DFT code", "known_error": "These runs use's own PAW data, which differ from the ground state's."}, "notes": ["The gradients are for atoms at rest. Vzz is the tensor's principal value of largest size. A coupling is the size of eQVzz/h, for the isotope's tabulated quadrupole moment Q (Stone, IAEA, INDC(NDS)-0833, 2021).", "Spin–orbit coupling is left out, which can move the gradients at and beside Au. In our tests it moved some heavy elements' by next to nothing, and Bi's in Bi₂Se₃ by over half."], "caution": "Some of these results are doubtful; see the notes after them.", "structure": {"cell": {"a": 2.819, "c": 10.35}, "sites": [["Ni", "2a", 0, 0, 0], ["Au", "2a", 0, 0, 0.3249], ["Zn", "2a", 0, 0, 0.6403]], "relaxed_in": "r²SCAN", "starting_structure": "a calculated one from the Alexandria database"}, "values": {"sites": {"Ni": {"Vzz_1e21_V_per_m2": 0.3, "asymmetry": 0.0, "isotope": "61Ni", "quadrupole_coupling_size_MHz": 1.19, "highest_NQR_line_MHz": 0.594}, "Au": {"Vzz_1e21_V_per_m2": 5.87, "asymmetry": 0.0, "Vzz_axis": "along c", "isotope": "197Au", "quadrupole_coupling_size_MHz": 77.6, "highest_NQR_line_MHz": 38.8}, "Zn": {"Vzz_1e21_V_per_m2": 0.22, "asymmetry": 0.0, "isotope": "67Zn", "quadrupole_coupling_size_MHz": 0.649, "highest_NQR_line_MHz": 0.195}}}, "ground_state": {"method": "r²SCAN", "program": "our DFT code", "energy_above_hull_meV_per_atom": 65, "magnetic_order": "none"}, "notes_on_the_results": {"notes": ["By Löwdin's projections in our DFT code, Au's d orbitals hold 9.75 electrons, and dxy + dx²−y² − (dxz + dyz)/2 − dz² is −0.01, with z along the axis of Vzz. These counts move charge from anions to cations, so they compare only between sites with like neighbours, and to about 0.03 electron. A positive imbalance makes Vzz more positive, but uneven p orbitals, which aren't counted, often outweigh it.", "The gradient at Au is less sure than the known error says. Those of linear gold(I) were 11 to 38% too small, and those of square-planar gold(III) up to 1.9 mm/s off, most of all where the measured one is near zero.", "The gradient at Ni is less sure than the known error says. In our repeats of gradients over 0.3 × 10²¹ V/m² that passed our other checks, our DFT code's and VASP's sizes differed by over a quarter at 17 of 48 sites of Ni, against 4% of the sites of most other elements.", "At Ni and Zn, a coarser mesh of k-points may change the gradient by up to a quarter, or by 0.04 × 10²¹ V/m² where it is small."]}, "run_times": {"this_property": ["Our DFT code, r²SCAN single point with electric field gradients (3 atoms, 24,696 k-points): 1.8 min on 4 vCPUs (Intel Xeon).", "Our DFT code, r²SCAN single point with electric field gradients on a coarser k-mesh as a check (3 atoms, 10,800 k-points): 34 s on 4 vCPUs (Intel Xeon).", "Our DFT code, r²SCAN single point (3 atoms, 6,561 k-points): 49 s on 4 vCPUs (Intel Xeon).", "Together these used 13 vCPU-minutes."]}}